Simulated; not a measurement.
{"formula": "Bi2Mo3O12", "space_group": "P2_1/c", "property": "the band gap in LAK, TASK, mTASK or HLE17, semilocal stand-ins for a hybrid", "method": {"name": "a meta-GGA made for gaps, starting from the crystal as relaxed in r²SCAN", "program": "VASP 6.6.1", "settings": {"functional": "TASK"}, "run_in": "TASK", "in_general": "Each meta-GGA is self-consistent on the ground state's structure and magnetic order, without spin–orbit coupling. Against measured gaps, our mean signed errors for s–p semiconductors and for insulators over 4.5 eV were: TASK +0.1 and −0.5 eV, mTASK +0.4 and +0.5, LAK −0.2 and −2.4, HLE17 −0.3 and −1.7, and r²SCAN −0.6 and −2.5. All were low for oxides with empty d shells, and TASK averaged −0.7 in oxides and fluorides. VASP gives the levels, and our own scripts find the band edges. Any check in GPAW calls Libxc through a wrapper of our own for LAK and HLE17, and makes some of its PAW files afresh.", "caveats": ["With Tl, Pb or Bi, TASK's gaps lay 0.9 eV over the measured ones on average in our 15 tests, partly for want of spin–orbit coupling."]}, "notes": ["With Tl, Pb or Bi, TASK's gaps lay 0.9 eV over the measured ones on average in our 15 tests, partly for want of spin–orbit coupling."], "structure": {"cell": {"a": 7.709, "b": 11.463, "c": 11.951, "beta": 114.61}, "sites": [["Bi", "4e", 0.09, 0.1294, 0.4181], ["Bi", "4e", 0.2634, 0.6329, 0.7562], ["Mo", "4e", 0.0435, 0.6139, 0.4191], ["Mo", "4e", 0.2601, 0.1321, 0.8006], ["Mo", "4e", 0.4241, 0.6501, 0.1073], ["O", "4e", 0.0444, 0.2087, 0.8007], ["O", "4e", 0.0606, 0.0542, 0.2394], ["O", "4e", 0.1276, 0.2108, 0.0783], ["O", "4e", 0.1345, 0.5493, 0.5777], ["O", "4e", 0.1564, 0.0584, 0.6603], ["O", "4e", 0.2219, 0.6962, 0.1489], ["O", "4e", 0.2319, 0.7043, 0.4328], ["O", "4e", 0.2962, 0.5606, 0.9791], ["O", "4e", 0.3035, 0.0289, 0.9111], ["O", "4e", 0.3754, 0.2069, 0.4284], ["O", "4e", 0.4568, 0.0503, 0.2799], ["O", "4e", 0.4881, 0.185, 0.7973]], "relaxed_in": "r²SCAN", "starting_structure": "a calculated one from the Materials Project"}, "values": {"band_gap_in_TASK_in_eV": 3.31, "excess_of_the_least_direct_gap_over_the_band_gap_in_TASK_in_eV": 0.04}, "notes_on_the_results": {"notes": ["Band gap in TASK, by VASP, on the structure that r²SCAN gave: 3.31 eV, indirect, from a point near k = (0.17, 0, 0.33) to Γ. At their nearest, the two edges' k-points lie 0.29 Å⁻¹ apart. The least direct gap is 3.34 eV, at a point near k = (0.12, 0.06, 0.3). Here k is in the reciprocal axes of the conventional cell.", "Band gap in r²SCAN itself, by our DFT code in the ground state: 2.90 eV, indirect, from a point near k = (0.17, 0, 0.33) to a point near k = (0.03, 0, 0.11)."]}, "run_times": {"this_calculation": ["VASP, TASK ground state and band-edge search (68 atoms, 12 k-points): 1.8 h on 16 vCPUs (AMD EPYC)."]}}